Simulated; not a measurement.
{"formula": "CuCrTaS4", "space_group": "Imma", "property": "altermagnetism and spin splitting", "method": {"name": "r²SCAN", "program": "dft", "known_error": "Its classing of a given order agreed with a second analysis for all 137 antiferromagnets in our tests, so it is as sure as the calculated order and structure."}, "notes": ["The values leave out spin–orbit coupling.", "The remaining notes are on the crystal's structure and ground state.", "A non-collinear magnetic order, of which none was calculated, may be lower.", "Without a U, r²SCAN can turn an insulating sulfide or selenide with moments into a metal, as r²SCAN did GaV₄S₈ in our tests, though most such metals had no gap in HSE06 either.", "r²SCAN can give a metal moments that are too large, or that the real one lacks, and can choose the wrong order."], "caution": "The crystal's structure or ground state is in some doubt; see the notes after the results.", "values": {"is_altermagnet": false, "largest_spin_moment_within_a_sphere_μB": 2.68, "best_other_order_less_best_altermagnet_meV_per_magnetic_atom": -33}, "structure": {"cell": {"a": 6.883, "b": 7.23, "c": 9.969}, "sites": [["Cu", "4e", 0, 0.25, 0.628], ["Cr", "4a", 0, 0, 0], ["Ta", "4c", 0.25, 0.25, 0.25], ["S", "8h", 0, 0.0046, 0.2436], ["S", "8i", 0.235, 0.25, 0.0038]], "relaxed_in": "r²SCAN", "starting_structure": "a calculated one from the Alexandria database"}, "ground_state": {"method": "r²SCAN", "program": "dft", "energy_above_hull_meV_per_atom": 46, "magnetic_order": "antiferromagnetic", "kind_of_order_is_decided_in_this_method": false}, "notes_on_the_results": {"notes": ["In the calculated order, spins are parallel out to 3.61 Å, and opposed in half of the Cr–Cr pairs at 6.06 Å and in all at 6.88 Å. The real crystal's pattern can be another.", "It isn't an altermagnet, since a translation takes one spin's atoms to the other's, which makes the two spins' bands the same at every k-point. Of the orders that were searched, the best altermagnet lies 33 meV per Cr higher. That compares the best order of each sort on the structure and k-points of the search's rougher runs, and so leaves out what each gains by relaxing.", "The remaining notes are on the crystal's structure and ground state.", "The magnetic order is undecided, since the lowest states are too close to rank with confidence.", "In its magnetic order, a distortion strains the crystal by up to 0.2%, which is averaged out in the structure that is given."]}}